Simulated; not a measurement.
{"formula": "CrGePO", "space_group": "P4/nmm", "property": "magnetic moments under pressure", "method": {"name": "r²SCAN, from cells of slightly less and more volume with the shape and atoms relaxed, at 0 K", "program": "dft", "known_error": "In our tests of r²SCAN on three strongly magnetic metals, the net moment's fall with pressure was within 12% of the measured one in two of them, but three times too small in YFe₂, and in 29 crystals whose d ln m/d ln V was 1 or more, another meta-GGA found no magnetic order in half, and typically differed by a factor of two in the rest."}, "notes": ["The remaining notes are on the crystal's structure and ground state.", "r²SCAN can give a metal moments that are too large, or that the real one lacks, and can choose the wrong order."], "caution": "Some of these results are doubtful; see the notes after them.", "values": {"log_moment_slope_with_log_volume": 0.27, "hydrostatic_bulk_modulus_GPa": 48.3}, "structure": {"origin_choice": 2, "cell": {"a": 4.115, "c": 8.16}, "sites": [["Cr", "2c", 0.25, 0.25, 0.5248], ["Ge", "2a", 0.75, 0.25, 0], ["P", "2c", 0.25, 0.25, 0.8459], ["O", "2b", 0.75, 0.25, 0.5]], "relaxed_in": "r²SCAN", "starting_structure": "a calculated one from the Open Quantum Materials Database"}, "ground_state": {"method": "r²SCAN", "program": "dft", "energy_above_hull_meV_per_atom": 459, "magnetic_order": "antiferromagnetic"}, "notes_on_the_results": {"notes": ["With 2% less and more volume (steps of 0.02 in ln V), and the shape and atoms relaxed, in the same magnetic order, the pressure changes by +1.01 and −0.92 GPa, which is a bulk modulus of 48.3 GPa. Each 1% of volume changes a by 0.09% and c by 0.81%.", "The integral of the spin density's size, which is 0.95 μB per atom, changes by −0.54% when squeezed and by +0.54% when stretched, so d ln m/d ln V is 0.27.", "Its elastic constants didn't settle whether the structure is mechanically stable, and these results are for it with its symmetry kept.", "The remaining notes are on the crystal's structure and ground state.", "The crystal's relaxation moved far from the starting structure.", "In its magnetic order, a distortion strains the crystal by up to 0.3%, which is averaged out in the structure that is given."]}, "run_times": {"this_property": ["r²SCAN relaxation in a fixed cell, 6 runs (32 atoms, 180 k-points, spin-polarised): from 81 s (3 steps) to 2.2 min (4 steps) on 16 vCPUs, summing to 12 min."]}}